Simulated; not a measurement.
{"formula": "PdAu3Al2", "space_group": "C2/m", "property": "electric field gradients and quadrupole couplings", "method": {"name": "r²SCAN", "program": "our DFT code", "known_error": "These runs use's own PAW data, which differ from the ground state's."}, "notes": ["The gradients are for atoms at rest. Vzz is the tensor's principal value of largest size. A coupling is the size of eQVzz/h, for the isotope's tabulated quadrupole moment Q (Stone, IAEA, INDC(NDS)-0833, 2021). A site's number counts its element's sites in the structure's order.", "Spin–orbit coupling is left out, which can move the gradients at and beside Au. In our tests it moved some heavy elements' by next to nothing, and Bi's in Bi₂Se₃ by over half."], "caution": "Some of these results are doubtful; see the notes after them.", "structure": {"cell": {"a": 12.561, "b": 3.901, "c": 8.982, "beta": 118.11}, "sites": [["Pd", "4i", 0.1279, 0, 0.0766], ["Au", "4i", 0.038, 0, 0.3488], ["Au", "4i", 0.2921, 0, 0.6382], ["Au", "4i", 0.3752, 0, 0.3563], ["Al", "4i", 0.2136, 0, 0.8684], ["Al", "4i", 0.4744, 0, 0.1328]], "relaxed_in": "r²SCAN", "starting_structure": "a calculated one from the Alexandria database"}, "values": {"sites": {"Pd": {"Vzz_1e21_V_per_m2": -4.41, "asymmetry": 0.86, "isotope": "105Pd", "quadrupole_coupling_size_MHz": 70.4, "highest_NQR_line_MHz": 19.1}, "Au1": {"Vzz_1e21_V_per_m2": 10.2, "asymmetry": 0.66, "Vzz_axis": "at 49° to its shortest bond (to Al)", "isotope": "197Au", "quadrupole_coupling_size_MHz": 135, "highest_NQR_line_MHz": 72.0}, "Au2": {"Vzz_1e21_V_per_m2": 3.68, "asymmetry": 0.56, "Vzz_axis": "at 39° to its shortest bond (to Al)", "isotope": "197Au", "quadrupole_coupling_size_MHz": 48.7, "highest_NQR_line_MHz": 25.6}, "Au3": {"Vzz_1e21_V_per_m2": -8.84, "asymmetry": 0.73, "Vzz_axis": "at 75° to its shortest bond (to Al)", "isotope": "197Au", "quadrupole_coupling_size_MHz": 117, "highest_NQR_line_MHz": 63.4}, "Al1": {"Vzz_1e21_V_per_m2": -1.52, "asymmetry": 0.58, "isotope": "27Al", "quadrupole_coupling_size_MHz": 5.38, "highest_NQR_line_MHz": 1.53}, "Al2": {"Vzz_1e21_V_per_m2": 1.85, "asymmetry": 0.01, "isotope": "27Al", "quadrupole_coupling_size_MHz": 6.55, "highest_NQR_line_MHz": 1.97}}}, "ground_state": {"method": "r²SCAN", "program": "our DFT code", "energy_above_hull_meV_per_atom": 77, "magnetic_order": "none"}, "notes_on_the_results": {"notes": ["By Löwdin's projections in our DFT code, Au1's d orbitals hold 9.68 electrons, and dxy + dx²−y² − (dxz + dyz)/2 − dz² is −0.02, with z along the axis of Vzz; Au2's d orbitals hold 9.71 electrons, and dxy + dx²−y² − (dxz + dyz)/2 − dz² is 0.00, with z along the axis of Vzz; Au3's d orbitals hold 9.69 electrons, and dxy + dx²−y² − (dxz + dyz)/2 − dz² is −0.03, with z along the axis of Vzz. These counts move charge from anions to cations, so they compare only between sites with like neighbours, and to about 0.03 electron. A positive imbalance makes Vzz more positive, but uneven p orbitals, which aren't counted, often outweigh it.", "The gradient at Pd is what is left of large parts that cancel. In our repeats of gradients over 0.3 × 10²¹ V/m² that passed our other checks, our DFT code's and VASP's sizes differed by over a quarter at 3 of 36 sites of Pd.", "The gradient at Au1, Au2 and Au3 is less sure than the known error says. Those of linear gold(I) were 11 to 38% too small, and those of square-planar gold(III) up to 1.9 mm/s off, most of all where the measured one is near zero.", "At Pd, Al1 and Al2, a coarser mesh of k-points may change the gradient by up to a quarter, or by 0.04 × 10²¹ V/m² where it is small.", "Where the asymmetry is near 1, Vzz's sign and axis say little."]}, "run_times": {"this_property": ["Our DFT code, r²SCAN single point with electric field gradients (12 atoms, 1,080 k-points): 33 s on 16 vCPUs (Intel Xeon).", "Our DFT code, r²SCAN single point with electric field gradients on a coarser k-mesh as a check (12 atoms, 432 k-points): 43 s on 4 vCPUs (Intel Xeon).", "Our DFT code, r²SCAN single point (12 atoms, 432 k-points): 16 s on 16 vCPUs (AMD EPYC).", "Together these used 16 vCPU-minutes."]}}